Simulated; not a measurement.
{"formula": "Ba3Ge2", "space_group": "P4/mbm", "property": "plasma frequency and Fermi velocity", "method": {"name": "r²SCAN", "program": "The DFT code and BoltzTraP2 26.3.1", "known_error": "In our tests on 28 metals, its plasma frequencies missed the measured ones by 13% in the median and were mostly too high, most of all in the magnets Fe and FeSn, at 1.7 and 2.6 times the measured."}, "notes": ["BoltzTraP2 interpolated the bands from 915 irreducible k-points. The sums over the Fermi surface are at 300 K, without spin–orbit coupling, averaged over magnetic domains. The plasma frequency is Drude's, unscreened. All electrons are taken to have one mean free path λ, which isn't calculated. Correlations that make electrons heavier are left out.", "These are the figures of the magnetic order that is given, and can change much with that order."], "values": {"plasma_frequency_eV": 2.14, "rms_fermi_velocity_1e5_m_per_s": 3.02, "resistivity_times_mean_free_path_1e-16_ohm_m2": 34.7, "lowest_plasma_frequency_eV": 1.52, "highest_plasma_frequency_eV": 2.39, "resistivity_times_mean_free_path_along_best_axis_1e-16_ohm_m2": 29.0, "resistivity_times_mean_free_path_along_worst_axis_1e-16_ohm_m2": 57.3}, "structure": {"cell": {"a": 8.438, "c": 5.211}, "sites": [["Ba", "2a", 0, 0, 0], ["Ba", "4h", 0.1658, 0.6658, 0.5], ["Ge", "4g", 0.3947, 0.8947, 0]], "relaxed_in": "r²SCAN", "starting_structure": "a calculated one from the Alexandria database"}, "ground_state": {"method": "r²SCAN", "program": "dft", "energy_above_hull_meV_per_atom": null, "magnetic_order": "antiferromagnetic"}, "notes_on_the_results": {"notes": ["The plasma frequency is 2.39 eV in the ab plane and 1.52 along c, with a root mean square of 2.14. On their own k-mesh, these sums have 0.71 states per eV and atom at the Fermi level.", "The resistivity times λ is 29.0 × 10⁻¹⁶ Ω m² in the ab plane and 57.3 along c, with a harmonic mean of 34.7.", "The remaining notes are on the crystal's structure and ground state.", "The spin density's absolute value adds up to 0.71 μB per formula unit, and the moments within atomic spheres, without their signs, to 0.05. Before it's relaxed, this state lies 20 meV per atom below the one without spin. DFT often gives a metal weak moments that the real one lacks, so this one's may not be real.", "The lowest ferromagnetic state lies 18.5 meV per atom above this one, with the full k-points and before either is relaxed.", "The energy above the hull has no value, since the competing phases weren't searched for spins that no one atom holds, which could lower them too. The crystal's state without spin lies at least 84 meV per atom above the hull, by our list of measured and predicted phases in the same method, and perhaps much more. Another structure of this formula, one built by analogy with a form of Ba₃Sn₂, in space group P4_32_12, lies 76 meV per atom below the crystal's state without spin."]}, "run_times": {"this_property": ["r²SCAN single point with band energies (20 atoms, 126 k-points, bands at 24 k-points, spin-polarised): 4.2 min on 4 vCPUs (Intel Xeon).", "r²SCAN single point with band energies, 9 runs (20 atoms, 126 k-points, spin-polarised): from 3.7 min (bands at 58 k-points) to 14 min (bands at 320 k-points) on 16 vCPUs (Intel Xeon), summing to 83 min.", "BoltzTraP2, band interpolation and Boltzmann transport, 5 runs (20 atoms): from 3 s (18 bands, 58 irreducible k-points) to 13 s (18 bands, 915 irreducible k-points) on 4 vCPUs, summing to 30 s.", "Together these used 22 vCPU-hours."]}}